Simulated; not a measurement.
{"formula": "MgGa2Se4", "space_group": "I-4", "property": "Seebeck coefficient against doping and temperature", "of": {"carriers": "holes"}, "method": {"name": "Boltzmann equation at a constant relaxation time, on r²SCAN's bands with spin–orbit coupling and without rVV10", "program": "The DFT code and BoltzTraP2 26.3.1", "known_error": "In our only tests with gaps over 1 eV in r²SCAN, on three oxides and TiCoSb, whose gaps reach 2.2 eV, it fell short of all 14 measured coefficients, typically by a third."}, "notes": ["BoltzTraP2 interpolated the bands from 228 k-points that symmetry leaves distinct, and misses further points near the edges by about 1 meV.", "Each mass is that of one parabolic band with as many holes and the same conductivity or Seebeck coefficient.", "The values without an axis are for grains of all orientations side by side.", "While one sign of carrier conducts, the coefficient depends on how the relaxation time changes with energy, and not on its length. The second set of values has scattering in proportion to the density of states, which in doped crystals missed measurements by more, nearly always falling short, and sometimes had the wrong sign.", "Doping only moves the Fermi level in the static crystal's bands, which is crude at 10²¹ per cm³. Phonon drag and polarons are left out, and whether the crystal can be so doped or so heated isn't calculated.", "The remaining notes are on the crystal's structure and ground state.", "The gap in r²SCAN+rVV10 is typically 20 to 30% too narrow, by our tests."], "caution": "Some of these results are doubtful; see the notes after them.", "values": {"net_doping_per_cm3": [1e+18, 1e+19, 1e+20, 1e+21], "seebeck_coefficient_microvolt_per_K": {"300 K": [575, 378, 194, 69], "600 K": [682, 484, 290, 125], "900 K": [743, 545, 348, 167]}, "seebeck_coefficient_with_scattering_by_density_of_states_microvolt_per_K": {"300 K": [502, 307, 132, 23], "600 K": [603, 406, 214, 56], "900 K": [665, 467, 271, 95]}, "seebeck_coefficient_by_axis_microvolt_per_K": {"a": {"300 K": [571, 374, 190, 65], "600 K": [674, 476, 282, 116], "900 K": [733, 535, 339, 157]}, "c": {"300 K": [583, 387, 202, 77], "600 K": [696, 498, 305, 141], "900 K": [760, 561, 365, 183]}}, "conductivity_over_relaxation_time_1e18_per_ohm_m_s": {"300 K": [0.026, 0.26, 2.5, 21], "600 K": [0.022, 0.22, 2.2, 18], "900 K": [0.018, 0.18, 1.8, 15]}, "conductivity_over_relaxation_time_by_axis_1e18_per_ohm_m_s": {"a": {"300 K": [0.027, 0.27, 2.6, 20], "600 K": [0.022, 0.22, 2.1, 17], "900 K": [0.017, 0.17, 1.7, 14]}, "c": {"300 K": [0.024, 0.24, 2.4, 22], "600 K": [0.023, 0.23, 2.2, 21], "900 K": [0.02, 0.2, 2.0, 18]}}, "fermi_level_below_the_valence_band_top_eV": {"300 K": [-0.1, -0.04, 0.03, 0.16], "600 K": [-0.28, -0.16, -0.03, 0.13], "900 K": [-0.48, -0.3, -0.12, 0.09]}, "conductivity_mass_in_electron_masses": {"300 K": [1.1, 1.1, 1.1, 1.4], "600 K": [1.3, 1.3, 1.3, 1.5], "900 K": [1.6, 1.6, 1.6, 1.8]}, "seebeck_mass_in_electron_masses": {"300 K": [1.9, 1.9, 2.0, 2.4], "600 K": [2.1, 2.2, 2.2, 2.4], "900 K": [2.3, 2.3, 2.3, 2.4]}, "highest_power_factor_over_relaxation_time_1e10_W_per_m_K2_s": {"300 K": 11, "600 K": 29, "900 K": 43}, "doping_at_that_power_factor_per_cm3": {"300 K": 3e+20, "600 K": 7e+20, "900 K": 1e+21}, "seebeck_coefficient_at_that_power_factor_microvolt_per_K": {"300 K": 116, "600 K": 144, "900 K": 167}, "gap_of_these_bands_eV": 2.42}, "structure": {"cell": {"a": 5.719, "c": 10.741}, "sites": [["Mg", "2a", 0, 0, 0], ["Ga", "2b", 0, 0, 0.5], ["Ga", "2c", 0, 0.5, 0.25], ["Se", "8g", 0.2308, 0.2445, 0.6357]], "relaxed_in": "r²SCAN+rVV10", "starting_structure": "a calculated one, made by putting other elements into a structure from the Materials Project or the Crystallography Open Database and relaxing it with the learned potential PET-OMat"}, "ground_state": {"method": "r²SCAN+rVV10", "program": "dft", "energy_above_hull_meV_per_atom": 0, "magnetic_order": "none"}, "notes_on_the_results": {"notes": ["The bands have a gap of 2.42 eV, against a gap of 2.54 eV without spin–orbit coupling.", "Within 0.3 eV of their top, the valence bands have maxima at Γ (one valley, shared by 2 bands).", "The highest power factor is sought among the dopings of 10¹⁷ to 10²¹ per cm³ that give the coefficient the carriers' own sign, and leave the Fermi level within 0.5 eV of the gap. At 900 K it is still rising at one of those limits.", "The remaining notes are on the crystal's structure and ground state.", "Learned potentials relaxed some other structures of this formula and put them higher, and DFT didn't calculate them, so one may still be lower."]}, "run_times": {"this_property": ["r²SCAN single point, 2 runs (7 atoms): 7 s (4×4×4 k-mesh) and 14 s (245 k-points) on 4 vCPUs (AMD EPYC).", "r²SCAN single point with band energies, 5 runs (7 atoms, 4×4×4 k-mesh): from 8 s (bands at 15 k-points) to 14 s (bands at 62 k-points) on 4 vCPUs (AMD EPYC), summing to 53 s.", "r²SCAN+SOC single point with band energies, 3 runs (7 atoms, 4×4×4 k-mesh): from 16 s (bands at 39 k-points) to 31 s (bands at 123 k-points) on 16 vCPUs (AMD EPYC), summing to 73 s.", "BoltzTraP2, band interpolation and Boltzmann transport (7 atoms, 16 bands, 228 irreducible k-points): 7 s on 4 vCPUs (Intel Xeon).", "BoltzTraP2, band interpolation and search for valleys (7 atoms, 16 bands, 228 irreducible k-points): 3 s on 4 vCPUs (Intel Xeon).", "Together these used 25 vCPU-minutes."]}}